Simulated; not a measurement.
{"formula": "ZnSc2Se4", "space_group": "Fd-3m", "property": "orbital make-up of the electronic states", "method": {"name": "r²SCAN, with Löwdin's projections of the states", "program": "our DFT code", "known_error": "In our tests on 61 crystals, our DFT code and VASP agreed within 0.05 eV on a centre and 1 point on a share nine times in ten, but another choice of orbitals often changes a share by 10 to 60% of itself, and typically moves a centre by 0.1 eV, or by 0.3 for an early metal's d and 0.7 for a metal's p."}, "notes": ["Our DFT code projects the states on free atoms' orbitals, made orthogonal by Löwdin's method, and our own script averages over energy, so counts and shares are approximate.", "A shell's centre is the mean energy of the middle 80% of its filled states, over all its element's atoms, and its marks are the means around their 10% and 90% points. Its count includes its share of the bonds, so a formally empty shell has one too.", "In our tests against measurement (in arXiv:1505.05245 and arXiv:2007.11150), r²SCAN put the d states of Zn and Cd 1.6 to 3.2 eV too high.", "Energies are from the valence-band top, and states are counted down to −17 eV. A shell may have gaps between its marks, so its centre is a mean and needn't be a level. Weight in a distant band can pull a mark far out, and the centre too.", "The shares of the highest filled and the lowest empty state are means over any states that are degenerate with them. Those within 0.3 eV can differ, since a flatter band nearby can outweigh that state.", "The rest of the states lies in shells that aren't named, such as most elements' outer s, or in no orbital, as between the atoms. Most metals' empty p shells aren't projected on, so their neighbours' counts and shares take in part of that weight.", "The d shell of Sc is wide enough to take in part of the neighbours' states, so its weight in the filled states can be too high.", "These states are calculated without spin–orbit coupling, which would split Se 4p."], "structure": {"origin_choice": 2, "cell": {"a": 10.999}, "sites": [["Zn", "8a", 0.125, 0.125, 0.125], ["Sc", "16d", 0.5, 0.5, 0.5], ["Se", "32e", 0.2545, 0.2545, 0.2545]], "relaxed_in": "r²SCAN", "starting_structure": "a calculated one from the Materials Project"}, "values": {"filled_shells": {"Zn 3d": {"electrons_per_atom": 10.0, "centre_eV": -6.74, "lower_mark_eV": -6.8, "upper_mark_eV": -6.5}, "Sc 3d": {"electrons_per_atom": 1.6, "centre_eV": null, "lower_mark_eV": null, "upper_mark_eV": -1.3}, "Se 4p": {"electrons_per_atom": 4.9, "centre_eV": -2.31, "lower_mark_eV": -4.2, "upper_mark_eV": -0.9}}, "shares_within_0.3_eV_of_the_valence_band_top_percent": {"Se 4p": 93, "Sc 3d": 4, "Zn 3d": 1, "the rest": 2}, "shares_within_0.3_eV_of_the_conduction_band_bottom_percent": {"Sc 3d": 65, "Se 4p": 6, "the rest": 29}, "shares_of_the_highest_filled_state_percent": {"Se 4p": 98, "Zn 3d": 1, "the rest": 1}, "shares_of_the_lowest_empty_state_percent": {"Sc 3d": 66, "the rest": 34}}, "ground_state": {"method": "r²SCAN", "program": "our DFT code", "energy_above_hull_meV_per_atom": 14, "magnetic_order": "none"}, "notes_on_the_results": {"notes": ["Part of Sc 3d lies far down, among the s bands, which pull its lower mark down to −8.7 eV, and can pull its centre too, which comes out at −2.48 eV, so neither is given as a value.", "The remaining notes are on the crystal's structure and ground state.", "At its size, the gap in r²SCAN is typically 20 to 40% too narrow, by our tests, and can be under half the real one."]}, "run_times": {"this_property": ["Our DFT code, r²SCAN single point with density of states (14 atoms, 5×5×5 k-mesh, 9×9×9 k-mesh for the density of states): 15 s on 16 vCPUs (AMD EPYC)."]}}